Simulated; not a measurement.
{"formula": "VW4Cr3", "space_group": "P4/mmm", "property": "electric field gradients and quadrupole couplings", "method": {"name": "r²SCAN", "program": "dft", "known_error": "In our tests on 74 crystals, 83 quadrupole couplings of various elements lay typically 10% from the measured ones, and within 25% four times in five, though small ones can be far off."}, "notes": ["The gradients are for atoms at rest. Vzz is the tensor's principal value of largest size. A coupling is the size of eQVzz/h, for the isotope's tabulated quadrupole moment Q (Stone, IAEA, INDC(NDS)-0833, 2021). A site's number counts its element's sites in the structure's order.", "Spin–orbit coupling is left out, which can move the gradients at and beside W. In our tests it moved some heavy elements' by next to nothing, and Bi's in Bi₂Se₃ by over half.", "We haven't compared a gradient at W1 and W2 with measurement, so the known error doesn't cover it.", "The remaining notes are on the crystal's structure and ground state.", "r²SCAN puts the magnetic metals Cr, Fe and Co too low in energy beside many of their compounds, so one that has been made can seem unstable, most of all where that element is among its competing phases."], "values": {"sites": {"V": {"Vzz_1e21_V_per_m2": 1.27, "asymmetry": 0.0, "Vzz_axis": "along c", "isotope": "51V", "quadrupole_coupling_size_MHz": 1.6, "highest_NQR_line_MHz": 0.343}, "W1": {"Vzz_1e21_V_per_m2": 1.73, "asymmetry": 0.0}, "W2": {"Vzz_1e21_V_per_m2": -0.79, "asymmetry": 0.0}, "Cr1": {"Vzz_1e21_V_per_m2": -0.29, "asymmetry": 0.0, "isotope": "53Cr", "quadrupole_coupling_size_MHz": 1.06, "highest_NQR_line_MHz": 0.531}, "Cr2": {"Vzz_1e21_V_per_m2": -0.55, "asymmetry": 0.0, "isotope": "53Cr", "quadrupole_coupling_size_MHz": 2.01, "highest_NQR_line_MHz": 1.01}}}, "structure": {"cell": {"a": 3.022, "c": 12.132}, "sites": [["V", "1a", 0, 0, 0], ["W", "2h", 0.5, 0.5, 0.1285], ["W", "2h", 0.5, 0.5, 0.3762], ["Cr", "1b", 0, 0, 0.5], ["Cr", "2g", 0, 0, 0.2519]], "relaxed_in": "r²SCAN", "starting_structure": "a calculated one from the Alexandria database"}, "ground_state": {"method": "r²SCAN", "program": "dft", "energy_above_hull_meV_per_atom": 132, "magnetic_order": "none"}, "notes_on_the_results": {"notes": ["By Löwdin's projections, V's d orbitals hold 3.97 electrons, and dxy + dx²−y² − (dxz + dyz)/2 − dz² is +0.02, with z along the axis of Vzz. These counts move charge from anions to cations, so they compare only between sites with like neighbours, and to about 0.03 electron. A positive imbalance makes Vzz more positive, but uneven p orbitals, which aren't counted, often outweigh it.", "At W1, W2, Cr1 and Cr2, a coarser mesh of k-points may change the gradient by up to a quarter, or by 0.04 × 10²¹ V/m² where it is small."]}, "run_times": {"this_property": ["r²SCAN single point with electric field gradients (8 atoms, 3,610 k-points): 16 s on 16 vCPUs (AMD EPYC).", "r²SCAN single point with electric field gradients (8 atoms, 1,734 k-points): 25 s on 4 vCPUs (AMD EPYC).", "r²SCAN single point (8 atoms, 768 k-points): 23 s on 4 vCPUs (AMD EPYC).", "Together these used 7.5 vCPU-minutes."]}}